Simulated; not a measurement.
{"formula": "Hf2ZrPd4Sb4", "space_group": "I-42m", "property": "Bader charges", "method": {"name": "r²SCAN, with Bader's analysis of the density", "program": "our DFT code", "known_error": "In our tests on over 100 crystals, our DFT code's and VASP's mean charges of an element differed by 0.01 e in the median, and by about 0.3 e at most, in perchlorates, where our DFT code's match a calculation with all the electrons."}, "notes": ["Sites are numbered by element in the order of the structure's list, and are given only where an element's atoms differ by 0.05 e or more.", "A Bader charge is not an oxidation state: in a salt it's usually smaller, and in an alloy it also counts how the atoms share the space.", "Our own script averages the atoms' charges, and gives any maximum of the density on a bond between two like atoms of a non-metal or metalloid to those atoms.", "The values leave out spin–orbit coupling."], "caution": "The crystal's structure or ground state is in some doubt; see the notes after the results.", "values": {"mean_charges_e": {"Hf": 1.75, "Zr": 1.7, "Pd": -1.03, "Sb": -0.27}, "charges_of_unlike_sites_e": {"Sb1": -0.36, "Sb2": -0.19}, "mean_basin_volumes_Å3": {"Hf": 14.9, "Zr": 15.1, "Pd": 22.5, "Sb": 28.7}}, "structure": {"cell": {"a": 6.336, "c": 12.452}, "sites": [["Hf", "4d", 0, 0.5, 0.25], ["Zr", "2a", 0, 0, 0], ["Pd", "8i", 0.2407, 0.2407, 0.13], ["Sb", "4c", 0, 0.5, 0], ["Sb", "4e", 0, 0, 0.2606]], "relaxed_in": "r²SCAN", "starting_structure": "a calculated one from the Open Quantum Materials Database"}, "ground_state": {"method": "r²SCAN", "program": "our DFT code", "energy_above_hull_meV_per_atom": 0, "magnetic_order": "none"}, "repeats": [{"of": "Bader's analysis", "report": ["The program critic2 divided VASP's r²SCAN density of our DFT code's structure among the atoms by Bader's method.", "Bader charges, in e, as each element's mean: Hf +1.71, Zr +1.67, Pd −1.03 and Sb −0.25.", "Where an element's atoms differ, their charges by site are: Sb1 −0.33 and Sb2 −0.16."]}], "notes_on_the_results": {"notes": ["The remaining notes are on the crystal's structure and ground state.", "Without spin–orbit coupling, a narrow gap in r²SCAN of a compound of Sb, Te, Hg or Tl can be too wide as well as too narrow."]}, "run_times": {"this_property": ["Our DFT code, r²SCAN single point with Bader charges (11 atoms, 147 k-points): 40 s on 4 vCPUs (AMD EPYC)."]}}